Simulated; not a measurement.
{"formula": "Au6Zn", "space_group": "R-3m", "property": "plasma frequency and Fermi velocity", "method": {"name": "r²SCAN", "program": "The DFT code and BoltzTraP2 26.3.1", "known_error": "In our tests on 28 metals, its plasma frequencies missed the measured ones by 13% in the median and were mostly too high, most of all in the magnets Fe and FeSn, at 1.7 and 2.6 times the measured."}, "notes": ["BoltzTraP2 interpolated the bands from 3598 irreducible k-points. The sums over the Fermi surface are at 300 K, without spin–orbit coupling. The plasma frequency is Drude's, unscreened. All electrons are taken to have one mean free path λ, which isn't calculated. Correlations that make electrons heavier are left out."], "values": {"plasma_frequency_eV": 8.67, "rms_fermi_velocity_1e5_m_per_s": 13.4, "resistivity_times_mean_free_path_1e-16_ohm_m2": 8.91, "lowest_plasma_frequency_eV": 8.34, "highest_plasma_frequency_eV": 8.83, "resistivity_times_mean_free_path_along_best_axis_1e-16_ohm_m2": 8.61, "resistivity_times_mean_free_path_along_worst_axis_1e-16_ohm_m2": 9.57}, "structure": {"cell": {"a": 4.596, "c": 19.675}, "sites": [["Au", "6c", 0, 0, 0.1394], ["Au", "6c", 0, 0, 0.2885], ["Au", "6c", 0, 0, 0.4289], ["Zn", "3a", 0, 0, 0]], "relaxed_in": "r²SCAN", "starting_structure": "a calculated one from the Alexandria database"}, "ground_state": {"method": "r²SCAN", "program": "dft", "energy_above_hull_meV_per_atom": 43, "magnetic_order": "none"}, "notes_on_the_results": {"notes": ["The plasma frequency is 8.83 eV in the ab plane and 8.34 along c, with a root mean square of 8.67. On their own k-mesh, these sums have 0.28 states per eV and atom at the Fermi level.", "The resistivity times λ is 8.61 × 10⁻¹⁶ Ω m² in the ab plane and 9.57 along c, with a harmonic mean of 8.91."]}, "run_times": {"this_property": ["r²SCAN single point with band energies, 2 runs (7 atoms, 392 k-points): 15 s (bands at 80 k-points) and 19 s (bands at 168 k-points) on 4 vCPUs (AMD EPYC).", "r²SCAN single point with band energies, 9 runs (7 atoms, 392 k-points): from 11 s (bands at 320 k-points) to 17 s (bands at 1,199 k-points) on 16 vCPUs (AMD EPYC), summing to 2.0 min.", "BoltzTraP2, band interpolation and Boltzmann transport, 4 runs (7 atoms, 5 bands): from 14 s (168 irreducible k-points) to 22 s (1,175 irreducible k-points) on 4 vCPUs (AMD EPYC), summing to 70 s.", "BoltzTraP2, band interpolation and Boltzmann transport (7 atoms, 5 bands, 3,598 irreducible k-points): 81 s on 32 vCPUs (AMD EPYC).", "Together these used 83 vCPU-minutes."]}}